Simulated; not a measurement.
{"formula": "Cu2CdGeTe3S", "space_group": "Cm", "property": "point defect", "of": {"defect": "S vacancy"}, "method": {"name": "HSE06 supercell at one k-point, with the atoms held where r²SCAN+rVV10 left them after a search in PBEsol, and corrected for its size", "program": "VASP 6.6.1, with our DFT code for the band gap and the permittivities, and pydefect 0.10.1 for the correction", "known_error": "Seven anion vacancies' levels were 0.5 eV from measured ones on average."}, "notes": ["The remaining notes are on the crystal's structure and ground state.", "The ground state's two gaps alone don't show whether spin–orbit coupling has inverted the bands.", "r²SCAN+rVV10 puts Cu's and Ag's filled d levels too high, so such a compound's gap is typically 0.6 to 1.1 eV too narrow, and can close."], "caution": "Some of these results are doubtful; see the notes after them.", "values": {"host_band_gap_eV": 0.76, "stable_charges": [0], "further_charges_may_be_stable": true, "transition_levels": []}, "structure": {"cell": {"a": 8.445, "b": 8.477, "c": 7.086, "beta": 125.56}, "sites": [["Cu", "4b", 0, 0.2242, 0], ["Cd", "2a", 0.4713, 0, 0.4572], ["Ge", "2a", 0.0076, 0, 0.4664], ["Te", "2a", 0.6253, 0, 0.1921], ["Te", "4b", 0.1309, 0.2377, 0.7524], ["S", "2a", 0.0962, 0, 0.2144]], "relaxed_in": "r²SCAN+rVV10", "starting_structure": "a calculated one from the Open Quantum Materials Database"}, "ground_state": {"method": "r²SCAN+rVV10", "program": "our DFT code", "energy_above_hull_meV_per_atom": 34, "magnetic_order": "none"}, "notes_on_the_results": {"notes": ["Charges from +2 to 0 were calculated, in a supercell of 48 atoms whose images lie 11.0 Å apart. There, at one mean-value k-point, away from Γ, VASP relaxed six defect structures with PBEsol, and then, with r²SCAN+rVV10, the best at each charge that the defect held. A relaxation stops, often at its first step in the second functional, once it is predicted to gain under 4 meV more in the first or 8 meV in the second, and that gain is counted. One that runs out of steps may have up to 50 meV left. The size correction (after Kumagai and Oba) uses a static permittivity of 12.4 to 13.9 by axis, from our DFT code's perturbation theory with r²SCAN. That functional gives this crystal a direct gap of only 0.28 eV, so the permittivity is a rough one, from a coarse k-mesh that avoids the points of high symmetry.", "VASP then ran HSE06 on one of the defect's structures and on the perfect cell, with the atoms held. Those are the states that were stable in r²SCAN or might become so, and the hybrid hasn't tested any other charge. The valence-band top is the perfect cell's highest level, moved by r²SCAN's step from its k-point to the true top, and the gap of 0.8 eV is HSE06's by our DFT code. These values leave out spin–orbit coupling, which narrows the ground state's gap by 0.08 eV.", "The defect is neutral at every Fermi level, with no level found in the gap. No positive state was found to be stable in the gap. No negative state was found to be stable in the gap.", "Counting from the valence-band top, the study from r²SCAN+rVV10's energies, in the same gap, has no level in the gap.", "At a charge of 0, its 2 nearest Cu (at first 2.27 Å away) move about 0.7 Å outwards, its nearest Ge (at first 2.30 Å away) moves about 0.4 Å inwards, and its nearest Cd (at first 2.58 Å away) moves about 0.6 Å inwards.", "No run was made at a negative charge, since the search stops where PBEsol shows no level of the defect's own for more electrons, so such a state isn't ruled out."]}, "run_times": {"this_property": ["Our DFT code, r²SCAN single point, 2 runs (8 atoms): 8 s (48 k-points) and 20 s (200 k-points) on 4 vCPUs (AMD EPYC).", "Our DFT code, r²SCAN single point with band energies (8 atoms, 120 k-points, bands at 172 k-points): 15 s on 16 vCPUs (AMD EPYC).", "Our DFT code, r²SCAN single point with band energies, 2 runs (8 atoms): 13 s (120 k-points, bands at 10 k-points) and 16 s (100 k-points, bands at 4 k-points) on 4 vCPUs.", "Our DFT code, HSE06 single point with band energies, 2 runs (8 atoms, 75 k-points): 62 s (bands at 3 k-points) and 2.4 min (bands at 5 k-points) on 16 vCPUs.", "Our DFT code, HSE06 single point (8 atoms, 75 k-points): 70 s on 16 vCPUs (AMD EPYC).", "Our DFT code, r²SCAN DFPT permittivity and Born charges with their ground state (8 atoms, 45 k-points): 10 min on 4 vCPUs (Intel Xeon 6975P-C).", "Our DFT code, r²SCAN DFPT Γ-point phonons with their ground state (8 atoms, 45 k-points): 47 min on 4 vCPUs (Intel Xeon 6975P-C).", "pydefect, finite-size charge corrections, 3 runs: 2 to 3 s each on 4 vCPUs (AMD EPYC), summing to 7 s.", "Its runs, timed or not, include those on the perfect crystal, and the semilocal search for the defect's structures."]}}